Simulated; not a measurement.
{"formula": "C8H10Br2N6Zn", "space_group": "P-1", "property": "refractive index and optical absorption", "method": {"name": "r²SCAN+rVV10 by independent particles, moved to HSE06's gap, without excitons, local fields, phonons or spin–orbit coupling", "program": "dft", "known_error": "In our tests on three crystals of molecules or rare-gas atoms the refractive index was 6 to 9% too high, partly because their relaxed cells are denser than the measured ones."}, "notes": ["Local fields, which are strong in a molecule or a molecular ion, would lower the index most along its bonds, and can halve the birefringence.", "The onsets rest on HSE06's gap, which is too narrow in such crystals, and leave out excitons, which lower a real edge and so take back much of that error, or reverse it. In our two tests, that gap lay 0.3 and 0.4 eV above the measured edge of absorption.", "Coordinates of k are in the reciprocal axes of the conventional cell.", "The remaining notes are on the crystal's structure and ground state.", "In a crystal of molecules, the gap in r²SCAN+rVV10 was typically 35 to 45% narrower than by G₀W₀ in our tests."], "values": {"refractive_index_at_long_wavelengths": 1.77, "electronic_permittivity": 3.14, "refractive_index_at_589_nm": 1.82, "refractive_index_at_589_nm_by_polarisation": {"at 28° from b": 1.74, "at 27° from c": 1.78, "at 61° from a": 1.93}, "birefringence_at_long_wavelengths": 0.17, "birefringence_at_589_nm": 0.187, "abbe_number": 23, "onset_of_direct_absorption_at_1_per_μm_eV": 3.9, "onset_above_band_gap_eV": 0.1, "onset_of_direct_absorption_at_10_per_μm_eV": 4.18, "direct_absorption_at_589_nm_per_μm": 0, "efficiency_of_an_ideal_solar_cell_0.5_μm_thick_by_direct_absorption_percent": 0.1}, "structure": {"cell": {"a": 6.566, "b": 7.246, "c": 15.152, "alpha": 79.89, "beta": 83.37, "gamma": 62.41}, "sites": [["Zn", "2i", 0.2322, 0.4236, 0.2552], ["C", "2i", 0.0049, 0.7325, 0.5901], ["C", "2i", 0.0347, 0.7479, 0.9814], ["C", "2i", 0.0968, 0.5844, 0.8532], ["C", "2i", 0.1634, 0.3709, 0.6256], ["C", "2i", 0.1899, 0.6177, 0.922], ["C", "2i", 0.2663, 0.5283, 0.4909], ["C", "2i", 0.2709, 0.2023, 0.0957], ["C", "2i", 0.2994, 0.3448, 0.5481], ["N", "2i", 0.0125, 0.5615, 0.6467], ["N", "2i", 0.1326, 0.0756, 0.3895], ["N", "2i", 0.1263, 0.7184, 0.5113], ["N", "2i", 0.131, 0.329, 0.1566], ["N", "2i", 0.1913, 0.1631, 0.0266], ["N", "2i", 0.4979, 0.1152, 0.103], ["H", "2i", 0.1252, -0.0503, 0.4305], ["H", "2i", 0.0938, 0.7814, 0.0381], ["H", "2i", 0.2072, 0.0545, 0.3277], ["H", "2i", 0.1669, 0.2373, 0.6721], ["H", "2i", 0.2057, 0.4853, 0.8037], ["H", "2i", 0.374, 0.5455, 0.9286], ["H", "2i", 0.3567, 0.5213, 0.4258], ["H", "2i", 0.4182, 0.1904, 0.5314], ["H", "2i", 0.3964, 0.9848, 0.9412], ["H", "2i", 0.4357, 0.8763, 0.8415], ["Br", "2i", 0.2088, 0.7627, 0.2093], ["Br", "2i", 0.4007, 0.8117, 0.6892]], "relaxed_in": "r²SCAN+rVV10", "starting_structure": "a measured one from the Crystallography Open Database"}, "ground_state": {"method": "r²SCAN+rVV10", "program": "dft", "energy_above_hull_meV_per_atom": 152, "magnetic_order": "none"}, "notes_on_the_results": {"notes": ["Every transition is moved up by 0.84 eV, which makes the least direct gap 3.82 eV, as in HSE06. That is also its band gap, to within 0.02 eV.", "The transition across r²SCAN+rVV10's least direct gap, at the zone-boundary point k = (0, 0.5, 0), is forbidden or nearly so: its Kane energy 2|p|²/m is under 0.01 eV. The first transition at that point whose mean Kane energy is 1 eV or more lies 1.59 eV higher.", "Some polarisation reaches 1 per μm at 3.83 eV, and at 4.14 eV all of them do, a spread of 0.31 eV. The first polarisation lies at 33° from b and the last at 24° from a, 85° apart.", "Up to 11 eV, the mean ε₂, smoothed by 0.1 eV, has peaks of 1.7 at 4.4 eV, 3.4 at 5.6 eV, 3.0 at 7.1 eV and 2.9 at 8.9 eV.", "The remaining notes are on the crystal's structure and ground state.", "Its volume ends 6% smaller than in the measured structure from which it began. The calculation leaves out thermal and zero-point expansion."]}, "run_times": {"this_property": ["HSE06 single point with band energies (54 atoms, 18 k-points, bands at 8 k-points): 48 s on 32 vCPUs (Intel Xeon).", "r²SCAN+rVV10 single point with independent-particle optics (54 atoms, 32 k-points, 16-point k-mesh for the optics, 241 bands, k·p interpolation between the k-points): 84 s on 16 vCPUs (Intel Xeon).", "r²SCAN+rVV10 single point with independent-particle optics (54 atoms, 32 k-points, 1 k-point for the optics, 79 empty bands): 37 s on 16 vCPUs (Intel Xeon).", "Together these used 58 vCPU-minutes."]}}